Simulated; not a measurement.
{"material": "amorphous Si₇₉Al₂₁ oxynitride with 27% N", "nominal_atomic_percent": {"Al": 7.87, "N": 16.89, "O": 45.66, "Si": 29.59}, "how_its_cells_were_made": "The learned potential PET-MAD-S 1.6 cooled 6 melts of about 100 atoms (starting temperature 4100 to 4400 K) at 90 to 96 K/ps, with its pressure corrected to DFT's, to 45% of their starting temperature, and then to 300 K in a few ps. VASP, in r²SCAN+rVV10 without spin, then relaxed each glass's atoms and volume at 0 K. Springs kept the hot anions from pairing. So fast a quench leaves more disorder than a real glass has, and the composition may really crystallise or unmix.", "cell": "Number 1 of 6. One cell's values scatter about the glass's.", "atoms_in_the_cell": {"Al": 8, "N": 16, "O": 44, "Si": 28}, "structure": {"method": "A learned potential's quench, last relaxed in r²SCAN+rVV10 by our DFT code.", "cubic_cell_side_angstrom": 10.711, "positions_angstrom": {"Al": [[0.24, 5.89, 8.59], [5.93, 1.29, 1.71], [7.53, 9.04, 3.53], [7.43, 8.86, 0.22], [9.42, 7.84, 1.97], [10.13, 9.71, 3.99], [3.84, 6.7, 5.75], [0.22, 4.92, 3.35]], "N": [[0.57, 0.43, 4.41], [9.71, 1.39, 6.45], [4.35, 0.86, 0.95], [1.79, 5.46, 2.48], [3.22, 3.35, 1.11], [5.83, 8.74, 4.12], [3.14, 2.58, 7.32], [3.83, 9.92, 3.15], [3.07, 6.96, 7.4], [1.63, 0.74, 1.99], [0.66, 3.16, 2.81], [0.49, 10.02, 10.31], [3.29, 7.25, 4.17], [4.25, 7.27, 1.87], [2.43, 1.21, 9.67], [4.6, 4.66, 8.18]], "O": [[7.89, 5.46, 5.85], [9.4, 8.97, 8.41], [2.81, 9.59, 0.57], [9.77, 5.71, 9.82], [5.75, 8.59, 10.63], [7.7, 8.41, 1.88], [1.46, 0.47, 7.15], [6.82, 6.39, 8.14], [2.4, 2.36, 4.6], [9.21, 3.85, 7.3], [8.87, 1.89, 9.15], [7.82, 10.43, 10.36], [5.18, 0.58, 5.22], [8.61, 4.12, 0.84], [3.31, 7.3, 10.07], [2.96, 4.84, 6.02], [1.74, 4.98, 8.56], [10.23, 9.51, 6.03], [9.29, 8.14, 0.09], [5.93, 4.17, 1.22], [0.53, 2.57, 8.3], [4.81, 3.2, 5.32], [7.81, 10.42, 6.78], [5.49, 6.1, 10.38], [2.65, 9.41, 8.66], [6.49, 0.09, 2.82], [5.32, 2.44, 2.86], [0.85, 7.59, 9.11], [8.52, 10.55, 4.31], [10.43, 9.5, 2.16], [9.2, 8.18, 3.77], [10.22, 4.81, 4.88], [5.81, 2.13, 7.38], [10.21, 6.21, 7.08], [9.71, 1.08, 0.92], [5.54, 6.59, 5.89], [6.91, 4.14, 9.5], [9.92, 6.05, 1.9], [7.91, 7.95, 6.38], [0.6, 4.2, 0.43], [4.71, 2.51, 9.69], [4.26, 4.87, 3.15], [7.33, 2.02, 5.3], [7.23, 2.02, 0.54]], "Si": [[10.36, 8.68, 9.68], [4.7, 7.4, 0.24], [3.26, 6.16, 2.85], [3.05, 5.27, 7.7], [4.38, 8.25, 3.3], [9.92, 5.04, 0.54], [1.26, 1.72, 3.48], [5.31, 10.36, 3.91], [3.18, 10.64, 1.77], [1.89, 1.74, 8.12], [7.16, 3.72, 0.32], [4.65, 3.71, 2.13], [0.29, 0.35, 6.06], [5.78, 1.99, 5.76], [1.68, 3.94, 1.64], [2.16, 10.25, 9.95], [8.31, 0.8, 5.66], [9.42, 5.09, 6.23], [2.57, 7.8, 8.74], [9.7, 2.43, 7.83], [3.23, 3.2, 5.68], [8.51, 1.13, 10.53], [6.98, 6.61, 6.53], [5.93, 5.38, 9.02], [3.58, 2.01, 0.02], [0.24, 0.03, 1.18], [4.63, 2.94, 8.15], [8.81, 9.14, 6.93]]}}, "density": {"method": "The volume that VASP's r²SCAN+rVV10 gave after the learned potential's quench.", "known_error": "It was 4% from the measured density (root mean square) in 45 oxide glasses and dense films.", "g_per_cm3": 2.61}, "thermal_conductivity": {"method": "Calculated by the harmonic theory of Allen and Feldman, in r²SCAN+rVV10 without spin, by our plane-wave PAW DFT code. That relaxed the cell's atoms again at its volume, to 0.003 eV/Å, and found its force constants by perturbation theory, at 500 eV and Γ. They were interpolated to 4×4×4 wavevectors, with the long-ranged forces of the Born charges. A mode's diffusivity sums its couplings to the others by the heat flux, and we gave that sum's delta function a Gaussian's standard deviation of 1.7 meV, which is four spacings of the lower half of the modes. The modes have Bose–Einstein statistics, and the structure is frozen at every temperature. Anharmonicity, the long free paths of sound waves, any electrons' heat and a film's interfaces are left out.", "known_error": "It usually reads low, and it failed its check on films. For about 55 bulk oxide glasses at room temperature, it gave a median 0.8 of the measured value, and 0.65 to 1.1 for eight in ten. About a quarter of those were measured as diffusivities, which we multiplied by our own heat capacities. For 19 oxide and nitride films the median was 0.8 too, but that range was 0.5 to 1.6, and it predicted the changes between one laboratory's films no better than assuming none. In–Zn and In–Ga–Zn oxides read 0.45 to 0.75, and no oxide of Hf or Zr could be checked. Other temperatures are nearly unchecked, and the cold values can be much lower still, as Si₃N₄'s was at 100 K.", "at_300_k_w_per_m_k": 1.01, "along_x_y_and_z_at_300_k_w_per_m_k": [1.03, 0.998, 1.02], "by_temperature_w_per_m_k": {"100 K": 0.437, "150 K": 0.65, "200 K": 0.807, "250 K": 0.924, "300 K": 1.01, "400 K": 1.14, "500 K": 1.22, "600 K": 1.27}}, "dielectric_response": {"method": "Perturbation theory in r²SCAN+rVV10 by our DFT code, on a shifted 2×2×2 mesh, with the ions' part from the harmonic modes at Γ. One soft mode can dominate that part in a cell.", "known_error": "These weren't themselves checked against measurements. In 356 oxide cells both constants were a median 2% above those of a method in VASP, whose static constant erred by about 25% against measured oxides. That one was 1.6 to 1.8 times too high for five of nine films with much La or Zr, and only 0.4 to 0.6 of the four highest measured constants, those of Nb₂O₅, SrTa₂O₆, LaLuO₃ and a bismuth borate.", "electronic_dielectric_constant": 2.7, "static_dielectric_constant": 5.51, "mean_born_charges_e": {"Al": 2.73, "N": -2.09, "O": -1.75, "Si": 3.17}}, "run_times": ["r²SCAN+rVV10 relaxation, perturbation theory with a field and Allen–Feldman sums in our DFT code (96 atoms): 344 s on 16 vCPUs (AMD EPYC)."]}